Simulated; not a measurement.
{"formula": "ZrS2", "space_group": "P6_3/mmc", "property": "one free layer's structure and bands, and the energy to peel it off the crystal", "method": {"name": "r²SCAN+rVV10, with HSE06 for the gap that is marked so", "program": "dft", "known_error": "In our tests its exfoliation energies lay within the wide scatter of measurements for three crystals and 35% under the one measurement for a fourth, the gaps of 11 monolayers were on average a fifth narrower than tunnelling spectra give on a substrate (which itself narrows them), and the ionisation energies of three dichalcogenides were within 0.15 eV of the usual values on a substrate, so that with the narrow gaps their affinities came out 0.4 to 0.6 eV too large, while wide-gap BN's ionisation energy was 1.5 eV too small. Those tests were all without HSE06."}, "notes": ["The layer's values leave out spin–orbit coupling.", "The shortest contact between the crystal's layers is S–S.", "The layer was relaxed with about 14 Å of vacuum between its images, keeping its symmetry, and wasn't tested for distortions or unstable vibrations. Its cell is converged to about 0.3% by its stress, with any steps made between relaxations in fixed cells.", "The space group and the ground state are the bulk crystal's, as are the sizes of the errors in the later notes, though their warnings about the method hold for the layer too.", "The remaining notes are on the crystal's structure and ground state.", "The gap in r²SCAN+rVV10 is typically 20 to 30% too narrow, by our tests."], "caution": "Some of these results are doubtful; see the notes after them.", "structure": {"free_layer": {"layer_group_in_its_standard_setting": "p-3m1", "cell": {"a": 3.675, "b": 3.675, "gamma": 120.0}, "columns": ["element", "x", "y", "height_Å"], "atoms": [["Zr", 0.0, 0.0, 0.0], ["S", 0.3333, 0.6667, -1.441], ["S", 0.6667, 0.3333, 1.441]], "relaxed_in": "r²SCAN+rVV10"}, "bulk_crystal": {"cell": {"a": 3.675, "c": 12.84}, "sites": [["Zr", "2a", 0, 0, 0], ["S", "4f", "1/3", "2/3", 0.1122]], "relaxed_in": "r²SCAN+rVV10", "starting_structure": "a calculated one from the Alexandria database"}}, "values": {"exfoliation_energy_meV_per_Å2": 11.3, "exfoliation_energy_meV_per_atom": 44, "exfoliation_energy_from_a_better_stacking_meV_per_Å2": 16.8, "layer_band_gap_eV": 1.52, "layer_gap_is_direct": false, "layer_least_direct_gap_eV": 2.02, "layer_valence_top_at": "Γ", "layer_conduction_bottom_at": "M", "layer_band_gap_hse06_eV": 2.02, "layer_ionisation_energy_eV": 6.79, "layer_electron_affinity_eV": 5.27, "layer_magnetic_order": "none", "layer_thickness_between_outermost_nuclei_Å": 2.88, "layer_strain_when_freed_percent": 0.0, "layer_spacing_in_the_crystal_Å": 6.42, "shortest_contact_between_layers_Å": 3.54}, "ground_state": {"method": "r²SCAN+rVV10", "program": "dft", "energy_above_hull_meV_per_atom": 26, "magnetic_order": "none"}, "notes_on_the_results": {"notes": ["By an estimate from runs of rigid layers, the crystal would gain 5.6 meV/Å² by sliding its layers to another stacking.", "Where the edges lie is less sure than the gap, since other valleys may come close.", "In HSE06, by the DFT code, at the same positions and without spin–orbit coupling, the layer's gap is 2.02 eV, indirect by 0.58 eV. The crystal's gap in HSE06 is 1.66 eV.", "The remaining notes are on the crystal's structure and ground state.", "The crystal lies 26 meV per atom above another structure of this formula, in space group P-3m1."]}, "run_times": {"this_property": ["r²SCAN+rVV10 single point, 18 runs: from 5 s to 12 s (both of those: 6 atoms, 108 k-points) on 4 vCPUs (AMD EPYC), summing to 2.8 min.", "r²SCAN+rVV10 relaxation in a fixed cell, 2 runs (3 atoms, 36 k-points, cell with vacuum): 6 s (2 steps) and 7 s (4 steps) on 4 vCPUs (AMD EPYC).", "r²SCAN+rVV10 single point with band energies, 2 runs (3 atoms, 36 k-points, cell with vacuum): 5 s (bands at 8 k-points) and 7 s (bands at 38 k-points) on 4 vCPUs (AMD EPYC).", "HSE06 single point with band energies, 2 runs: 9 s (3 atoms, 72 k-points, bands at 3 k-points, cell with vacuum) and 20 s (6 atoms, 192 k-points, bands at 2 k-points) on 16 vCPUs (AMD EPYC).", "Together these used 21 vCPU-minutes."]}}